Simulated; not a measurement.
{"formula": "SbF3", "space_group": "R-3", "property": "refractive index and optical absorption", "method": {"name": "r²SCAN+rVV10 by independent particles, moved to HSE06's gap, without excitons, local fields, phonons or spin–orbit coupling", "program": "dft", "known_error": "In our tests on three crystals of molecules or rare-gas atoms the refractive index was 6 to 9% too high, partly because their relaxed cells are denser than the measured ones."}, "notes": ["If p, d or f levels of Sb form a band edge, spin–orbit coupling mixes them, which can brighten a weak or forbidden transition, though not one that parity forbids.", "The onsets rest on HSE06's gap, which is too narrow in such crystals, and leave out excitons, which lower a real edge and so take back much of that error, or reverse it. In our two tests, that gap lay 0.3 and 0.4 eV above the measured edge of absorption.", "Coordinates of k are in the reciprocal axes of the conventional cell.", "The remaining notes are on the crystal's structure and ground state.", "In a crystal of molecules, the gap in r²SCAN+rVV10 was typically 35 to 45% narrower than by G₀W₀ in our tests."], "values": {"refractive_index_at_long_wavelengths": 1.55, "electronic_permittivity": 2.41, "refractive_index_at_589_nm": 1.57, "refractive_index_at_589_nm_by_polarisation": {"across c": 1.59, "along c": 1.53}, "birefringence_at_long_wavelengths": 0.057, "birefringence_at_589_nm": 0.062, "abbe_number": 38, "onset_of_direct_absorption_at_1_per_μm_eV": 6.29, "onset_above_band_gap_eV": 0.39, "onset_of_direct_absorption_at_10_per_μm_eV": 6.76, "direct_absorption_at_589_nm_per_μm": 0, "efficiency_of_an_ideal_solar_cell_0.5_μm_thick_by_direct_absorption_percent": 0.0}, "measured": ["Measured on SbF3 (Ama2): refractive index 1.62 (at 589 nm, middle principal value).", "Measured on SbF3 (Ama2): refractive index 1.667 (at 589 nm, greatest principal value).", "Measured on SbF3 (Ama2): refractive index 1.587 (powder, at 589 nm, least principal value, grain immersion in white light).", "Measured on SbF3 (Ama2): refractive index 1.615 (powder, at 589 nm, middle principal value, grain immersion in white light).", "Measured on SbF3 (Ama2): refractive index 1.574 (at 589 nm, least principal value)."], "structure": {"cell": {"a": 6.249, "c": 14.235}, "sites": [["Sb", "6c", 0, 0, 0.1394], ["F", "18f", 0.0201, 0.2564, 0.2243]], "relaxed_in": "r²SCAN+rVV10", "starting_structure": "a calculated one from the Open Quantum Materials Database"}, "ground_state": {"method": "r²SCAN+rVV10", "program": "dft", "energy_above_hull_meV_per_atom": 78, "magnetic_order": "none"}, "notes_on_the_results": {"notes": ["Every transition is moved up by 0.85 eV, which makes the least direct gap 6.29 eV, as in HSE06. The band gap in HSE06 is 5.90 eV, and without phonons nothing is absorbed between the two.", "The transition across r²SCAN+rVV10's least direct gap, at a point near k = (0.45, −0.03, 0.29), is weak: its Kane energy 2|p|²/m is 0.22 eV, as a mean over polarisations (0.09 across c and 0.47 along c). The first transition at that point whose mean Kane energy is 1 eV or more lies 0.82 eV higher.", "The polarisations' onsets lie close together: their spread, from where one reaches 1 per μm to where all do, is 0.02 eV.", "Up to 13 eV, the mean ε₂, smoothed by 0.1 eV, has peaks of 4.9 at 7.4 eV, 1.7 at 10.3 eV and 1.7 at 11.9 eV.", "The remaining notes are on the crystal's structure and ground state.", "The crystal lies 78 meV per atom above another structure of this formula, a measured one (COD 1527327) in space group Ama2."]}, "run_times": {"this_property": ["HSE06 single point with band energies (8 atoms, 50 k-points, bands at 3 k-points): 9 s on 16 vCPUs (AMD EPYC).", "r²SCAN+rVV10 single point with independent-particle optics (8 atoms, 5×5×5 k-mesh, 68 bands, k·p interpolation between the k-points): 29 s on 4 vCPUs (Intel Xeon).", "r²SCAN+rVV10 single point with independent-particle optics (8 atoms, 5×5×5 k-mesh, 1 k-point for the optics, 19 empty bands): 17 s on 4 vCPUs (Intel Xeon).", "Together these used 5.5 vCPU-minutes."]}}